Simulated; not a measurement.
{"material": "amorphous SiO₂/largely crystalline HfO₂ with an oxide layer of 75% V and 25% Ge", "family": "dipole layers between amorphous silica and largely crystalline hafnia", "design": {"dopant": "Ge", "codopant": "V", "share": 75}, "added_cations_1e14_per_cm2": {"Ge": 1.81, "V": 5.44}, "method": "Learned potentials made this structure. NEP89 quenched the two films, and PET-MAD relaxed them, and then, with every mass set to 25 u, melted the middle of the stack at 5000 K, held it at 3200 K for 4.5 ps, cooled it to 1400 K in 9 ps and then to 100 K, and relaxed it. r²SCAN at 500 eV (PAW, Γ point, dipole correction) then relaxed it for up to 12 steps, towards 0.12 eV/Å. Atoms tagged 0 stayed where the potentials put them, and those tagged 2 moved as one body. The undoped stacks' and crystalline oxides' values were calculated beforehand in the DFT code, with the same PAW files. A threshold shift is the vacuum step of a blank, which is the same stack with a layer of HfO₂, less this stack's.", "check_against_measurements": "This method missed its check: for six elements, differences between mean shifts were 0.32 V off, where 0.25 was allowed and predicting no change gives 0.44. That supports a large change's direction, and not its size. The other quantities are unchecked. No measured shift was compared for Ge. No measured shift was compared for V.", "limits": "There is no silicon channel, gate metal or fixed charge, and the layer was put at the interface by hand. The potentials have no explicit long-range electrostatics. PET-MAD's energies favour large dipoles more than r²SCAN's do, so it probably exaggerates differences between layers. The slab's free faces can set its gap. The melt's height is fixed by an assumed volume for each oxide, which the added thickness mostly repeats.", "note": "This is one small glass. Its step scatters from glass to glass by 0.6 to 1.2 V, depending on the layer, so only the mean of many is a prediction. A state's shares are as the DFT code divides it among the atoms, and another division would give other shares.", "zero_of_the_shifts": "The blank only adds HfO₂ to HfO₂, which should shift nothing, yet its vacuum step lies 0.26 ± 0.05 V from that of the stack with no layer, for an unknown cause. So the zero of these shifts is unsure by about that much, and those from the blank were mostly more negative than the measured ones.", "threshold_shift_of_all_cells_V": {"mean": -0.283, "standard_error": 0.065, "cells": 126, "mean_from_the_stack_with_no_layer": -0.012}, "r2SCAN": {"vacuum_step_hafnia_less_silica_eV": -1.746, "slab_gap_eV": 2.593, "highest_filled_state_shares": {"O": 0.95, "Si": 0.0, "Hf": 0.04, "Ge": 0.0, "V": 0.0}, "lowest_empty_state_shares": {"O": 0.25, "Si": 0.0, "Hf": 0.02, "Ge": 0.0, "V": 0.73}, "threshold_shift_V": 0.357, "largest_force_left_eV_per_angstrom": 0.073, "dopants": {"Ge": {"effective_coordination_number": 4.42, "oxygen_bond_angstrom": 1.788, "share_of_its_oxygens_on_Si": 0.44, "share_of_its_oxygens_on_Hf": 0.44}, "V": {"effective_coordination_number": 3.6, "oxygen_bond_angstrom": 1.697, "share_of_its_oxygens_on_Si": 0.1, "share_of_its_oxygens_on_Hf": 0.55}}, "Si_O_Si_bridges": 45, "oxygens_on_one_Si": 6, "O_O_bonds": 0}, "structure_from_the_learned_potentials": {"cell_angstrom": [10.5, 10.5, 30.0], "elements": "O O O Si O O Si Si O O O O O O Si O O Si Si O O O Si O O Si Si Si Si O O O Si Si O O O O O O O O O Si O Si O O O O O O Si Si Si O Si O Si O Si O O Si O Si Si O O O O O O O Hf O O O Hf O O O Hf O O O O Hf Hf Hf O Hf Hf Hf O Hf Hf O Hf O Hf Hf O O O Hf Hf O O O O O Hf O O O Hf O O O Hf Hf O Hf O Hf Hf O O O O O O O O O Hf O O O O O O O O Ge O V V O O O O V O V V O O O O O O O O O O O O V Ge", "tags": "001010111011001110000110000011110101011110001100110011000111111100001100212122211211121222112121112111212212211112122212222121111112221122221212111111111111111111111111111", "positions_angstrom": [[1.993, 1.491, 8.947], [4.124, 2.274, 7.55], [1.853, 9.125, 12.416], [9.264, 4.665, 6.026], [8.8, 9.063, 10.124], [5.684, 2.677, 5.519], [4.72, 9.583, 9.577], [3.192, 3.855, 11.285], [8.021, 0.948, 10.351], [8.797, 4.752, 7.581], [7.323, 8.171, 12.108], [0.799, 5.697, 9.714], [2.145, 7.383, 8.011], [10.11, 0.345, 8.703], [6.709, 5.616, 10.267], [9.893, 8.404, 12.594], [3.534, 3.602, 9.726], [0.971, 0.713, 7.94], [4.201, 2.12, 5.945], [4.209, 0.537, 5.583], [8.827, 8.846, 6.036], [3.842, 2.571, 12.031], [8.673, 10.424, 9.28], [0.707, 1.694, 6.657], [6.186, 9.282, 6.015], [2.077, 8.446, 6.778], [9.853, 7.606, 6.346], [4.667, 9.713, 6.403], [4.58, 1.122, 11.886], [3.194, 3.49, 16.65], [7.126, 4.717, 11.55], [6.547, 4.644, 8.998], [0.854, 7.152, 8.975], [8.531, 3.89, 11.452], [7.365, 2.613, 7.65], [5.451, 6.553, 10.389], [4.688, 10.034, 7.992], [3.679, 8.403, 10.123], [1.193, 6.564, 12.129], [0.79, 8.23, 10.198], [3.978, 0.039, 12.928], [10.065, 7.369, 7.972], [2.804, 2.816, 5.372], [7.881, 3.848, 8.568], [4.423, 0.465, 10.396], [7.733, 1.156, 11.947], [1.689, 9.894, 7.382], [1.978, 3.761, 7.649], [9.728, 4.884, 11.837], [7.842, 6.737, 9.943], [3.549, 8.567, 6.102], [7.71, 10.076, 8.039], [3.253, 9.136, 13.211], [0.7, 5.251, 11.294], [2.926, 2.761, 8.517], [8.186, 3.61, 5.353], [1.425, 3.113, 6.263], [6.203, 9.034, 9.924], [8.427, 8.864, 13.076], [8.314, 10.48, 12.892], [7.479, 8.22, 10.493], [8.462, 2.555, 12.34], [6.151, 1.322, 12.176], [0.76, 8.109, 11.822], [9.304, 6.249, 5.609], [7.235, 2.443, 6.028], [7.643, 9.903, 6.428], [7.726, 0.898, 5.737], [8.743, 3.497, 9.877], [1.584, 3.914, 11.52], [0.268, 4.088, 5.693], [0.856, 7.983, 5.794], [8.328, 4.88, 24.594], [9.41, 8.525, 20.874], [1.784, 3.128, 24.218], [2.242, 5.729, 18.488], [8.326, 1.381, 24.59], [0.312, 10.129, 22.833], [9.699, 8.378, 23.12], [4.145, 1.419, 21.002], [1.746, 8.228, 20.17], [0.31, 3.13, 22.831], [2.796, 10.084, 20.526], [1.401, 10.329, 18.994], [9.404, 4.862, 20.981], [3.035, 10.135, 22.635], [1.682, 1.397, 20.934], [1.785, 10.128, 24.221], [1.785, 6.627, 24.214], [7.035, 6.628, 24.222], [7.137, 2.556, 18.785], [2.86, 3.151, 20.578], [4.451, 8.38, 23.117], [0.167, 8.678, 18.792], [3.079, 8.38, 24.587], [5.464, 1.42, 19.404], [8.417, 6.637, 20.374], [8.334, 5.514, 18.49], [7.031, 3.128, 24.219], [9.097, 8.297, 17.35], [8.069, 3.107, 20.541], [0.334, 1.476, 19.448], [0.636, 1.379, 24.647], [4.276, 10.228, 19.157], [3.079, 4.878, 24.585], [9.698, 1.378, 23.119], [8.024, 10.115, 20.522], [5.888, 8.382, 24.647], [5.561, 3.127, 22.829], [10.233, 6.743, 19.324], [9.425, 1.343, 21.0], [4.445, 1.912, 14.814], [8.054, 1.197, 17.558], [3.037, 6.63, 22.631], [4.49, 3.282, 19.256], [5.563, 6.63, 22.832], [4.446, 1.378, 23.119], [0.638, 4.881, 24.644], [6.871, 1.354, 20.93], [8.286, 10.129, 22.636], [7.034, 10.129, 24.219], [9.697, 4.879, 23.12], [8.329, 8.378, 24.592], [2.96, 6.629, 20.466], [0.638, 8.376, 24.645], [0.318, 4.786, 19.302], [5.4, 8.525, 18.872], [6.433, 8.156, 17.13], [7.651, 5.869, 15.958], [9.572, 3.125, 19.168], [4.192, 4.899, 21.005], [8.285, 6.629, 22.636], [0.313, 6.628, 22.825], [5.886, 4.878, 24.644], [6.839, 4.871, 20.454], [2.494, 5.954, 15.746], [4.45, 4.878, 23.115], [5.885, 1.378, 24.645], [3.032, 3.124, 22.632], [3.077, 1.38, 24.595], [1.66, 4.936, 20.81], [8.283, 3.132, 22.635], [10.493, 2.925, 14.776], [5.565, 10.13, 22.826], [4.162, 7.854, 12.769], [5.35, 4.885, 19.468], [1.579, 3.057, 19.006], [7.505, 4.837, 17.163], [10.041, 3.083, 16.27], [3.64, 5.368, 11.692], [7.726, 10.344, 16.182], [1.198, 8.612, 17.024], [8.244, 3.174, 16.47], [3.999, 1.881, 16.316], [3.84, 8.462, 17.375], [7.844, 8.622, 16.3], [2.243, 4.931, 16.912], [7.012, 8.15, 20.122], [4.701, 6.571, 19.242], [6.794, 10.37, 18.816], [5.865, 4.846, 17.701], [2.967, 8.932, 14.789], [10.138, 1.551, 17.106], [8.153, 8.336, 14.575], [5.418, 1.536, 17.225], [4.158, 8.395, 20.958], [0.424, 4.48, 17.026], [2.862, 0.481, 16.585], [9.298, 10.479, 18.889], [2.69, 9.234, 16.479], [4.059, 7.033, 11.25]]}, "structure_after_r2SCAN": {"cell_angstrom": [10.5, 10.5, 30.0], "elements": "O O O Si O O Si Si O O O O O O Si O O Si Si O O O Si O O Si Si Si Si O O O Si Si O O O O O O O O O Si O Si O O O O O O Si Si Si O Si O Si O Si O O Si O Si Si O O O O O O O Hf O O O Hf O O O Hf O O O O Hf Hf Hf O Hf Hf Hf O Hf Hf O Hf O Hf Hf O O O Hf Hf O O O O O Hf O O O Hf O O O Hf Hf O Hf O Hf Hf O O O O O O O O O Hf O O O O O O O O Ge O V V O O O O V O V V O O O O O O O O O O O O V Ge", "tags": "001010111011001110000110000011110101011110001100110011000111111100001100212122211211121222112121112111212212211112122212222121111112221122221212111111111111111111111111111", "positions_angstrom": [[1.993, 1.491, 8.947], [4.124, 2.274, 7.55], [1.906, 9.184, 12.409], [9.264, 4.665, 6.026], [8.808, 9.12, 10.171], [5.684, 2.677, 5.519], [4.761, 9.607, 9.579], [3.258, 3.898, 11.265], [8.023, 1.017, 10.295], [8.797, 4.752, 7.581], [7.393, 8.243, 12.185], [0.834, 5.706, 9.723], [2.145, 7.383, 8.011], [10.11, 0.345, 8.703], [6.806, 5.661, 10.32], [9.969, 8.419, 12.626], [3.553, 3.614, 9.708], [0.971, 0.713, 7.94], [4.201, 2.12, 5.945], [4.209, 0.537, 5.583], [8.827, 8.846, 6.036], [3.934, 2.631, 12.011], [8.67, 10.442, 9.275], [0.707, 1.694, 6.657], [6.186, 9.282, 6.015], [2.077, 8.446, 6.778], [9.853, 7.606, 6.346], [4.667, 9.713, 6.403], [4.656, 1.18, 11.859], [3.411, 3.909, 16.685], [7.214, 4.742, 11.586], [6.587, 4.698, 9.045], [0.854, 7.152, 8.975], [8.616, 3.93, 11.445], [7.365, 2.613, 7.65], [5.62, 6.663, 10.58], [4.688, 10.034, 7.992], [3.737, 8.409, 10.122], [1.28, 6.604, 12.13], [0.806, 8.242, 10.197], [4.034, 0.141, 12.931], [10.065, 7.369, 7.972], [2.804, 2.816, 5.372], [7.881, 3.848, 8.568], [4.474, 0.499, 10.386], [7.8, 1.223, 11.895], [1.689, 9.894, 7.382], [1.978, 3.761, 7.649], [9.806, 4.92, 11.848], [7.942, 6.779, 10.006], [3.549, 8.567, 6.102], [7.71, 10.076, 8.039], [3.302, 9.24, 13.212], [0.775, 5.285, 11.306], [2.926, 2.761, 8.517], [8.186, 3.61, 5.353], [1.425, 3.113, 6.263], [6.243, 9.078, 9.962], [8.532, 8.98, 13.076], [8.452, 10.572, 12.808], [7.503, 8.249, 10.556], [8.554, 2.592, 12.322], [6.224, 1.361, 12.17], [0.824, 8.145, 11.82], [9.304, 6.249, 5.609], [7.235, 2.443, 6.028], [7.643, 9.903, 6.428], [7.726, 0.898, 5.737], [8.781, 3.534, 9.866], [1.661, 3.954, 11.544], [0.268, 4.088, 5.693], [0.856, 7.983, 5.794], [8.525, 5.545, 24.63], [9.63, 9.183, 20.903], [1.981, 3.793, 24.254], [2.528, 6.291, 18.507], [8.523, 2.046, 24.626], [0.51, 10.794, 22.869], [9.896, 9.043, 23.156], [4.344, 2.055, 21.033], [1.973, 8.869, 20.188], [0.508, 3.795, 22.867], [3.0, 10.739, 20.554], [1.587, 10.976, 19.043], [9.612, 5.52, 21.015], [3.233, 10.8, 22.671], [1.882, 2.059, 20.964], [1.982, 10.794, 24.257], [1.982, 7.292, 24.25], [7.233, 7.293, 24.258], [7.377, 3.171, 18.832], [3.065, 3.799, 20.613], [4.648, 9.045, 23.153], [0.372, 9.325, 18.83], [3.276, 9.046, 24.623], [5.67, 2.059, 19.444], [8.63, 7.284, 20.409], [8.528, 6.16, 18.54], [7.229, 3.793, 24.255], [9.355, 8.898, 17.376], [8.288, 3.76, 20.573], [0.531, 2.131, 19.478], [0.833, 2.044, 24.683], [4.459, 10.882, 19.162], [3.276, 5.543, 24.621], [9.896, 2.044, 23.155], [8.229, 10.762, 20.556], [6.085, 9.047, 24.683], [5.758, 3.792, 22.865], [10.462, 7.386, 19.359], [9.625, 2.003, 21.032], [4.808, 2.459, 14.77], [8.216, 1.8, 17.549], [3.234, 7.295, 22.667], [4.715, 3.915, 19.312], [5.76, 7.295, 22.868], [4.643, 2.043, 23.155], [0.835, 5.546, 24.68], [7.061, 1.991, 20.968], [8.484, 10.794, 22.672], [7.231, 10.794, 24.255], [9.894, 5.544, 23.156], [8.526, 9.044, 24.628], [3.175, 7.276, 20.501], [0.835, 9.041, 24.681], [0.536, 5.442, 19.325], [5.613, 9.179, 18.919], [6.697, 8.733, 17.223], [7.841, 6.427, 16.001], [9.799, 3.798, 19.212], [4.398, 5.547, 21.043], [8.482, 7.294, 22.672], [0.51, 7.293, 22.861], [6.084, 5.544, 24.68], [7.045, 5.507, 20.507], [2.794, 6.396, 15.805], [4.647, 5.543, 23.151], [6.082, 2.043, 24.681], [3.229, 3.789, 22.668], [3.275, 2.045, 24.631], [1.868, 5.593, 20.842], [8.48, 3.797, 22.671], [10.664, 3.506, 14.805], [5.762, 10.795, 22.862], [4.18, 7.926, 12.807], [5.561, 5.533, 19.518], [1.803, 3.699, 19.034], [7.7, 5.432, 17.227], [10.232, 3.693, 16.304], [3.708, 5.415, 11.638], [7.97, 10.892, 16.187], [1.467, 9.202, 17.111], [8.438, 3.782, 16.511], [4.308, 2.392, 16.256], [4.119, 9.012, 17.383], [8.073, 9.173, 16.337], [2.5, 5.399, 16.979], [7.233, 8.804, 20.172], [4.94, 7.227, 19.317], [6.98, 10.993, 18.852], [6.054, 5.468, 17.756], [3.053, 9.167, 14.812], [10.33, 2.172, 17.149], [8.296, 8.7, 14.651], [5.717, 2.14, 17.225], [4.368, 9.067, 20.989], [0.66, 5.065, 17.054], [3.206, 0.948, 16.453], [9.476, 11.131, 18.92], [2.946, 9.713, 16.458], [4.131, 7.09, 11.289]]}, "run_times": ["melt and quench of 2 cells with the learned potential PET-MAD, 64 runs (171 atoms): 2,425 to 5,981 s each on 4 vCPUs (AMD EPYC, Intel Xeon).", "r²SCAN relaxation, 128 runs (171 atoms): 120 to 1,253 s each on 16 vCPUs (AMD EPYC, Intel Xeon).", "HSE06 single point, 4 runs (171 atoms): 640 to 1,909 s each on 16 vCPUs (AMD EPYC, Intel Xeon)."]}